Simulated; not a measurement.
{"property": "hyperfine couplings of a paramagnetic defect, as ESR and ENDOR would see them", "host": "rutile GeO₂", "formula": "GeO2", "defect": "a vacancy of Ge", "symbol": "v_Ge", "charge": -1, "spin_S": "1/2", "method": "Every coupling is calculated by DFT, and not measured, in the plane-wave PAW program VASP 6.6.1 (a patched build), with the tensors as in Szász, Hornos, Marsman and Gali (Phys. Rev. B 88, 075202). Each is under its method's name: the screened hybrid HSE06; DD-PBE0, an unscreened hybrid with a share of 1/ε∞ = 0.249 of exact exchange (with ε∞ from r²SCAN in our DFT code); the meta-GGA r²SCAN; or the GGA PBEsol. With less exact exchange a trapped carrier tends to spread further. The cell has 144 sites, on r²SCAN's lattice from our DFT code, with the Γ point alone, a cutoff of 400 eV and the PAW files Ge_d_GW and O. The starting structure and the spin came from an earlier search over sites, shapes and spins, in r²SCAN and HSE06 in our DFT code. HSE06 relaxed it at that spin, aiming at forces under 0.05 eV/Å. Each method was then made self-consistent at that one structure and spin, from HSE06's orbitals. The contact term includes VASP's perturbative term for the core's polarisation at O, which VASP finds with a GGA's potential in every method. It leaves out the frozen core's polarisation at Ge. The calculation is scalar-relativistic, with no spin–orbit coupling, and so has no g shift and no orbital term. It has no vibrations either. Nuclear spins, moments and abundances are from EasySpin's table, after Stone (IAEA INDC(NDS)-0658 and 0650).", "lab_check": "For nuclei other than transition-metal guests' own, the method passed its check against 73 measured couplings of 45 centres: HSE06's median error in a coupling's size was 7%, with 65 within 30%. DD-PBE0's was 7%, r²SCAN's 10% and PBEsol's 19%. HSE06's median error in 16 measured quadrupole couplings' sizes was 8%, and 58 of 71 centres had the point group of their source's model. Signs weren't checked, and many of the measured values were read from abstracts or from others' tables. Another 8 measured centres have no finished calculation.", "known_error": "In tests in HSE06 on a few centres, the largest coupling of the atom with the most spin changed by up to 7% in a cell twice as large (5 centres, in SiC, AlN, Si₃N₄ and HfO₂), by up to 3% with a higher cutoff and finer grids (9 centres), and by under 1% when relaxed further (10). In the first two of those tests, weaker couplings changed by up to 11% and 6%. All of those were at the Γ point. For five more centres in smaller cells of InGaZnO₄, In₂O₃ and ZnO, three of them at a mean-value point, the higher cutoff and finer grids changed none by over 4%. In narrower gaps the spin reaches further, and the errors are larger: for Se⁺ in Si, in PBEsol, 512 sites on a mesh changed the nearest Si's coupling by about 20%, and a weaker one by over a factor of two. Each PAW file was tested on a few small radicals or free ions, against all-electron X2C in PySCF in the same functional, with the coupling's operator by our own code. Each isotope below has VASP's error in a for the worst test with s-like spin, and for the worst with pure p or d spin, whose a comes from polarisation alone, where there was such a test. Those errors are percentages of the all-electron HSE06 value, and a positive one lies on the side away from zero. With p or d spin, much of r²SCAN's and PBEsol's difference from HSE06 in a is this error in the core's treatment, so b and the atoms' spins compare the functionals more fairly. The field gradients weren't tested in that way. Quadrupole couplings of B, Zn, Ga, Ge and In may be somewhat off. Searching 61 defects again, with three times the random moves, found a lower state at 7 of their 183 stable charges (4%).", "definitions": "Couplings are for H = S·A·I, with the state's whole spin S, and include the sign of the isotope's magnetic moment. The isotropic part a is the contact term. The axial part b is half of the dipolar principal value of largest size, so an axial tensor has a + 2b along its axis and a − b across it. At g = 2, 28.0 MHz splits a line by 1 mT. Vzz is the electric field gradient's principal value of largest size, and η is |Vxx − Vyy|/|Vzz|. In the methods other than HSE06, b and Vzz are from the principal values whose axes lie nearest to HSE06's. An atom's spin is the net spin, in electrons, of all the space that is nearer to it than to any other atom, so a vacancy's is shared among its neighbours. The parts by angular momentum are those within its PAW sphere, which misses much of a diffuse orbital and can take in some of a neighbour's. Places are in Å from the defect's middle. They and the axes are in the Cartesian frame of the primitive cell below. A small v is a vacancy.", "notes": ["The search left doubts about this state, such as whether the rearranged host holds its carrier as much as the defect does, or whether it's the lowest."], "structure_in_HSE06": {"in_words": "One O lies 0.90 Å from a 6-fold site of Ge, with 1 O at 1.33 Å. A 3-fold site of O is empty, 1.62 Å from the O. A host's atom between the sites, with an empty site beside it, has sometimes just swung aside, with its bonds whole.", "atoms_as_element_x_y_z_spin": ["O -0.11 0.11 -0.79 0.75", "O 0.20 -0.20 -2.05 0.15", "Ge -0.92 0.92 2.31 0.00", "Ge 1.65 -1.65 0.76 0.00", "O 0.69 2.20 -0.64 0.05", "O -2.21 -0.69 -0.64 0.05", "O -1.60 1.60 0.87 0.00", "O -1.64 1.64 -2.17 0.00", "O 0.59 -2.25 2.15 0.00", "O 2.26 -0.59 2.15 0.00", "O 0.68 -2.37 -0.62 0.00", "O 2.37 -0.68 -0.62 0.00", "O 0.61 2.05 2.21 0.00", "O -2.05 -0.61 2.21 0.00"]}, "spin_on_all_atoms_by_element": {"HSE06": {"Ge": 0.0, "O": 1.0}, "DD-PBE0": {"Ge": 0.0, "O": 1.0}, "r²SCAN": {"Ge": 0.0, "O": 1.0}, "PBEsol": {"Ge": 0.0, "O": 1.0}}, "isotopes": {"¹⁷O": {"I": "5/2", "γ/2π_MHz/T": -5.774, "Q_barn": -0.0256, "natural_abundance_percent": 0.038, "tests_on_radicals": {"with s-like spin": {"all_electron_a_in_HSE06_MHz": -275, "VASP's_error_percent": {"HSE06": 3, "r²SCAN": 15, "PBEsol": 6}}, "with pure p spin": {"all_electron_a_in_HSE06_MHz": -58.8, "VASP's_error_percent": {"HSE06": 5, "r²SCAN": 69, "PBEsol": 19}}, "VASP's_error_in_b_in_HSE06_percent": 2}}, "⁷³Ge": {"I": "9/2", "γ/2π_MHz/T": -1.49, "Q_barn": -0.19, "natural_abundance_percent": 7.73, "tests_on_radicals": {"with s-like spin": {"all_electron_a_in_HSE06_MHz": -209, "VASP's_error_percent": {"HSE06": -3, "r²SCAN": -4, "PBEsol": 0}}, "with pure p spin": {"all_electron_a_in_HSE06_MHz": -60.2, "VASP's_error_percent": {"HSE06": -12, "r²SCAN": -18, "PBEsol": 1}}, "VASP's_error_in_b_in_HSE06_percent": -1}}}, "about_the_shells": "No symmetry was imposed on the runs. The approximate point group has those of the crystal's operations that keep the nearby atoms within 0.07 Å (0.2 Å in a flexible network, if its bonds match), and the main spins and their couplings within 15%, in HSE06 or on a mesh if one was run. Spins and tensors are averaged over it, since the supercell and its k-point often have less symmetry than the defect. Where they split like nuclei by more than that, the group found is too low. A shell is the nuclei of one element that lie about as far from the defect's middle and whose principal values match within about 5% of the largest, by symmetry or by chance. Its values are their mean, and its place, neighbours and axis are those of one of them. Only the defect's own atoms, those with the most spin and the most strongly coupled are given, and none that lies nearly as close to the defect's image in the next cell. The values are for one frozen structure, whose spin can be gathered on fewer atoms than ESR finds. A real centre that hops or tunnels between like distortions shows their average, and one on another of the host's sites may differ.", "approximate_point_group": "Cs", "shells": [{"nucleus": "¹⁷O", "count": 1, "role": "the defect's own and the one with the most spin in HSE06", "place_Å": "-0.11 0.11 -0.79", "neighbours": "1 O at 1.33 Å", "spin_on_each_atom": {"HSE06": 0.75, "DD-PBE0": 0.75, "r²SCAN": 0.721, "PBEsol": 0.665}, "spin_in_its_sphere_in_HSE06": {"s": 0.012, "p": 0.653}, "isotropic_a_MHz": {"HSE06": -56.4, "DD-PBE0": -55.9, "r²SCAN": -100, "PBEsol": -26.8}, "core's_part_of_a_in_HSE06_MHz": 113, "axial_b_MHz": {"HSE06": -133, "DD-PBE0": -133, "r²SCAN": -130, "PBEsol": -116}, "principal_values_in_HSE06_MHz": [-322, 77.9, 75.1], "axis_of_b_in_HSE06": "0.71 0.71 0.00", "quadrupole_coupling_eQVzz/h_MHz": {"HSE06": 20.1, "DD-PBE0": 20.1, "r²SCAN": 19.5, "PBEsol": 17.9}, "η_in_HSE06": 0.62}, {"nucleus": "¹⁷O", "count": 1, "place_Å": "0.20 -0.20 -2.05", "from_the_nearest_atom_with_the_most_spin_Å": 1.33, "neighbours": "1 O at 1.33 Å and 2 Ge at 1.93 to 2.03 Å", "spin_on_each_atom": {"HSE06": 0.152, "DD-PBE0": 0.152, "r²SCAN": 0.159, "PBEsol": 0.178}, "spin_in_its_sphere_in_HSE06": {"s": 0.003, "p": 0.119}, "isotropic_a_MHz": {"HSE06": -18.9, "DD-PBE0": -18.9, "r²SCAN": -28.0, "PBEsol": -8.71}, "core's_part_of_a_in_HSE06_MHz": 23.0, "axial_b_MHz": {"HSE06": -30.4, "DD-PBE0": -30.4, "r²SCAN": -30.4, "PBEsol": -32.2}, "principal_values_in_HSE06_MHz": [-79.8, 14.0, 8.99], "axis_of_b_in_HSE06": "0.71 0.71 0.00", "quadrupole_coupling_eQVzz/h_MHz": {"HSE06": -12.7, "DD-PBE0": -12.7, "r²SCAN": -12.6, "PBEsol": -11.7}, "η_in_HSE06": 0.6}, {"nucleus": "¹⁷O", "count": 2, "place_Å": "-2.21 -0.69 -0.64", "from_the_nearest_atom_with_the_most_spin_Å": 2.24, "neighbours": "2 Ge at 1.76 to 1.77 Å", "spin_on_each_atom": {"HSE06": 0.045, "DD-PBE0": 0.045, "r²SCAN": 0.055, "PBEsol": 0.066}, "spin_in_its_sphere_in_HSE06": {"s": 0.006, "p": 0.038}, "isotropic_a_MHz": {"HSE06": -46.4, "DD-PBE0": -46.3, "r²SCAN": -52.2, "PBEsol": -51.4}, "core's_part_of_a_in_HSE06_MHz": 5.66, "axial_b_MHz": {"HSE06": -7.95, "DD-PBE0": -7.92, "r²SCAN": -9.35, "PBEsol": -10.4}, "principal_values_in_HSE06_MHz": [-62.3, -38.5, -38.4], "axis_of_b_in_HSE06": "0.97 0.23 0.01", "quadrupole_coupling_eQVzz/h_MHz": {"HSE06": -6.94, "DD-PBE0": -6.94, "r²SCAN": -6.66, "PBEsol": -6.34}, "η_in_HSE06": 0.87}, {"nucleus": "⁷³Ge", "count": 1, "place_Å": "1.56 -1.56 -2.08", "from_the_nearest_atom_with_the_most_spin_Å": 2.7, "neighbours": "6 O at 1.85 to 1.93 Å", "spin_on_each_atom": {"HSE06": -0.001, "DD-PBE0": -0.001, "r²SCAN": -0.001, "PBEsol": -0.001}, "spin_in_its_sphere_in_HSE06": {"s": -0.001, "p": -0.001}, "isotropic_a_MHz": {"HSE06": 4.91, "DD-PBE0": 4.86, "r²SCAN": 6.77, "PBEsol": 7.17}, "axial_b_MHz": {"HSE06": 0.11, "DD-PBE0": 0.11, "r²SCAN": 0.13, "PBEsol": 0.12}, "principal_values_in_HSE06_MHz": [5.12, 4.82, 4.78], "axis_of_b_in_HSE06": "0.57 -0.57 0.59", "quadrupole_coupling_eQVzz/h_MHz": {"HSE06": 12.5, "DD-PBE0": 12.5, "r²SCAN": 11.4, "PBEsol": 11.2}, "η_in_HSE06": 0.37}, {"nucleus": "⁷³Ge", "count": 1, "place_Å": "-0.82 0.82 -3.47", "from_the_nearest_atom_with_the_most_spin_Å": 2.86, "neighbours": "6 O at 1.73 to 2.03 Å", "spin_on_each_atom": {"HSE06": -0.002, "DD-PBE0": -0.002, "r²SCAN": -0.002, "PBEsol": -0.002}, "spin_in_its_sphere_in_HSE06": {"s": -0.001, "p": -0.002}, "isotropic_a_MHz": {"HSE06": 3.52, "DD-PBE0": 3.49, "r²SCAN": 4.91, "PBEsol": 5.07}, "axial_b_MHz": {"HSE06": 0.13, "DD-PBE0": 0.13, "r²SCAN": 0.16, "PBEsol": 0.14}, "principal_values_in_HSE06_MHz": [3.78, 3.45, 3.34], "axis_of_b_in_HSE06": "-0.69 0.69 -0.20", "quadrupole_coupling_eQVzz/h_MHz": {"HSE06": 49.8, "DD-PBE0": 49.8, "r²SCAN": 46.5, "PBEsol": 44.5}, "η_in_HSE06": 0.17}, {"nucleus": "⁷³Ge", "count": 2, "place_Å": "1.45 2.96 -2.05", "from_the_nearest_atom_with_the_most_spin_Å": 3.48, "neighbours": "6 O at 1.77 to 1.96 Å", "spin_on_each_atom": {"HSE06": 0.001, "DD-PBE0": 0.001, "r²SCAN": 0.001, "PBEsol": 0.002}, "isotropic_a_MHz": {"HSE06": -0.58, "DD-PBE0": -0.61, "r²SCAN": -1.07, "PBEsol": -2.41}, "axial_b_MHz": {"HSE06": -0.11, "DD-PBE0": -0.11, "r²SCAN": -0.14, "PBEsol": -0.17}, "principal_values_in_HSE06_MHz": [-0.81, -0.53, -0.41], "axis_of_b_in_HSE06": "-0.47 -0.18 0.86", "quadrupole_coupling_eQVzz/h_MHz": {"HSE06": 47.4, "DD-PBE0": 47.4, "r²SCAN": 44.3, "PBEsol": 42.4}, "η_in_HSE06": 0.43}], "agreement_between_methods": {"about": "Each is against HSE06. The overlap is 1 − Σ|s − s′|/Σ(|s| + |s′|) over all atoms, and is 1 where their spins are the same. The counts and the mean are over the shells above that have a principal value of 5 MHz or more in HSE06, and the mean is of the changes' sizes, in the principal value whose axis lies nearest to that of HSE06's largest. DD-PBE0 has nearly HSE06's share of exact exchange in this host, so their agreement is little test.", "DD-PBE0": {"overlap_of_the_atoms'_spins": 1.0, "shells_with_the_same_sign_of_a": "4 of 4", "same_strongest_shell": true, "mean_change_in_the_largest_principal_value_percent": 0}, "r²SCAN": {"overlap_of_the_atoms'_spins": 0.97, "shells_with_the_same_sign_of_a": "4 of 4", "same_strongest_shell": true, "mean_change_in_the_largest_principal_value_percent": 18}, "PBEsol": {"overlap_of_the_atoms'_spins": 0.91, "shells_with_the_same_sign_of_a": "4 of 4", "same_strongest_shell": true, "mean_change_in_the_largest_principal_value_percent": 22}}, "host_crystal": {"space_group": "P4_2/mnm", "primitive_cell_Å": ["0.0000 0.0000 2.8701", "4.4116 0.0000 0.0000", "0.0000 4.4116 0.0000"], "supercell_matrix": [[3, 0, 2], [-3, 2, 0], [-3, 0, 2]], "nearest_image_Å": 12.3}, "run_times": ["a rough start in PBEsol or PBEsol+U, an HSE06 relaxation, and the couplings in HSE06 and then in the three other methods, in VASP (143 atoms): 8,328 s on 16 vCPUs (AMD EPYC)."]}